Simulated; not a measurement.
{"formula": "La2PdAg", "space_group": "P2_1/m", "property": "electric field gradients and quadrupole couplings", "method": {"name": "r²SCAN", "program": "our DFT code", "known_error": "In our tests on 74 crystals, 83 quadrupole couplings of various elements lay typically 10% from the measured ones, and within 25% four times in five, though small ones can be far off."}, "notes": ["The gradients are for atoms at rest. Vzz is the tensor's principal value of largest size. A coupling is the size of eQVzz/h, for the isotope's tabulated quadrupole moment Q (Stone, IAEA, INDC(NDS)-0833, 2021). A site's number counts its element's sites in the structure's order.", "The gradient at Pd is what is left of large parts that cancel. In our repeats of gradients over 0.3 × 10²¹ V/m² that passed our other checks, our DFT code's and VASP's sizes differed by over a quarter at 3 of 36 sites of Pd and 12 of 55 of Pt."], "caution": "Some of these results are doubtful; see the notes after them.", "values": {"sites": {"La1": {"Vzz_1e21_V_per_m2": -3.77, "asymmetry": 0.7, "Vzz_axis": "along b", "isotope": "139La", "quadrupole_coupling_size_MHz": 18.8, "highest_NQR_line_MHz": 3.81}, "La2": {"Vzz_1e21_V_per_m2": 4.31, "asymmetry": 0.65, "Vzz_axis": "at 19° to its shortest bond (to Pd)", "isotope": "139La", "quadrupole_coupling_size_MHz": 21.5, "highest_NQR_line_MHz": 4.4}, "Pd": {"Vzz_1e21_V_per_m2": 5.53, "asymmetry": 0.37, "isotope": "105Pd", "quadrupole_coupling_size_MHz": 88.3, "highest_NQR_line_MHz": 25.8}, "Ag": {"Vzz_1e21_V_per_m2": 6.75, "asymmetry": 0.33}}}, "structure": {"cell": {"a": 6.114, "b": 4.773, "c": 8.022, "beta": 111.79}, "sites": [["La", "2e", 0.2194, 0.25, 0.433], ["La", "2e", 0.2411, 0.25, 0.925], ["Pd", "2e", 0.6597, 0.25, 0.2944], ["Ag", "2e", 0.6731, 0.25, 0.7918]], "relaxed_in": "r²SCAN", "starting_structure": "a calculated one from the Alexandria database"}, "ground_state": {"method": "r²SCAN", "program": "our DFT code", "energy_above_hull_meV_per_atom": 17, "magnetic_order": "none"}, "notes_on_the_results": {"notes": ["At Pd and Ag, a coarser mesh of k-points may change the gradient by up to a quarter, or by 0.04 × 10²¹ V/m² where it is small.", "The remaining notes are on the crystal's structure and ground state.", "Another structure of this formula, one built by analogy with a form of La₂CoAg, in space group P2_1/m too but with its atoms arranged differently, lies 10 meV per atom below the crystal."]}, "run_times": {"this_property": ["Our DFT code, r²SCAN single point with electric field gradients, 2 runs (8 atoms): 20 s (864 k-points) and 43 s (1,960 k-points) on 16 vCPUs (AMD EPYC)."]}}